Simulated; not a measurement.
{"formula": "Ti4PdAg", "space_group": "P4/mmm", "property": "electric field gradients and quadrupole couplings", "method": {"name": "r²SCAN", "program": "our DFT code", "known_error": "In our tests on 74 crystals, 83 quadrupole couplings of various elements lay typically 10% from the measured ones, and within 25% four times in five, though small ones can be far off."}, "notes": ["The gradients are for atoms at rest. Vzz is the tensor's principal value of largest size. A coupling is the size of eQVzz/h, for the isotope's tabulated quadrupole moment Q (Stone, IAEA, INDC(NDS)-0833, 2021). A site's number counts its element's sites in the structure's order.", "The gradient at Pd is what is left of large parts that cancel. In our repeats of gradients over 0.3 × 10²¹ V/m² that passed our other checks, our DFT code's and VASP's sizes differed by over a quarter at 3 of 36 sites of Pd and 12 of 55 of Pt."], "caution": "Some of these results are doubtful; see the notes after them.", "structure": {"cell": {"a": 2.932, "c": 11.552}, "sites": [["Ti", "2g", 0, 0, 0.3229], ["Ti", "2h", 0.5, 0.5, 0.1601], ["Pd", "1a", 0, 0, 0], ["Ag", "1d", 0.5, 0.5, 0.5]], "relaxed_in": "r²SCAN", "starting_structure": "a calculated one from the Open Quantum Materials Database"}, "values": {"sites": {"Ti1": {"Vzz_1e21_V_per_m2": 1.06, "asymmetry": 0.0, "Vzz_axis": "along c", "isotope": "49Ti", "quadrupole_coupling_size_MHz": 6.31, "highest_NQR_line_MHz": 1.35}, "Ti2": {"Vzz_1e21_V_per_m2": -0.9, "asymmetry": 0.0, "Vzz_axis": "along c", "isotope": "49Ti", "quadrupole_coupling_size_MHz": 5.36, "highest_NQR_line_MHz": 1.15}, "Pd": {"Vzz_1e21_V_per_m2": -3.93, "asymmetry": 0.0, "isotope": "105Pd", "quadrupole_coupling_size_MHz": 62.7, "highest_NQR_line_MHz": 18.8}, "Ag": {"Vzz_1e21_V_per_m2": -5.03, "asymmetry": 0.0}}}, "ground_state": {"method": "r²SCAN", "program": "our DFT code", "energy_above_hull_meV_per_atom": 6, "magnetic_order": "none"}, "notes_on_the_results": {"notes": ["At Pd and Ag, a coarser mesh of k-points may change the gradient by up to a quarter, or by 0.04 × 10²¹ V/m² where it is small."]}, "run_times": {"this_property": ["Our DFT code, r²SCAN single point with electric field gradients (6 atoms, 3,920 k-points): 12 s on 16 vCPUs (AMD EPYC).", "Our DFT code, r²SCAN single point with electric field gradients (6 atoms, 1,800 k-points): 23 s on 4 vCPUs (Intel Xeon).", "Together these used 4.7 vCPU-minutes."]}}